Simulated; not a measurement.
{"formula": "MgIrZn", "space_group": "Imma", "property": "relaxed structure and formation energy", "method": {"name": "r²SCAN", "program": "dft", "known_error": "On alloys and other crystals with few anions or none in our tests, it missed measured formation enthalpies by 0.05 eV per atom and volumes by 1.5% on average. Its competing phases and elements may have used any of our builds. Put on one zero, their energies agreed within 0.13 meV per atom in nine of ten, but about one magnetic run in fifty ended in another state."}, "notes": ["A learned potential took the relaxation's first steps, and DFT finished it. No distortion of lower symmetry was looked for, except any that an order of spins or orbitals brings, so the crystal may be unstable against one.", "The values with spin–orbit coupling rest on a further run, with no atom moved and the spins started along c. All the others leave it out.", "The hull is built from a list of measured and predicted phases of these elements, in the same method. Most of those were relaxed by a learned potential and then loosely by DFT, which in a few left the potential's cell as it was.", "In our tests the cohesive energies of 22 transition metals missed by 0.4 eV per atom on average, and a compound carries its elements' errors in proportion.", "The states at the Fermi level are averaged over about 0.1 eV.", "The formation energy is relative to hcp Mg, fcc Ir and hcp Zn.", "Our list of phases has no other structure of this formula, so none was compared."], "caution": "Some of these results are doubtful; see the notes after them.", "values": {"formation_energy_eV_per_atom": -0.384, "energy_above_hull_meV_per_atom": 0, "cohesive_energy_eV_per_atom": 3.82, "band_gap_eV": 0.0, "states_at_fermi_level_per_eV_per_atom": 0.44, "unenhanced_sommerfeld_coefficient_mJ_per_K2_per_mol_of_atoms": 1.04, "density_g_per_cm3": 9.96, "volume_Å3_per_atom": 15.66, "magnetic_order": "antiferromagnetic", "kind_of_order_is_decided_in_this_method": false, "net_moment_μB_per_formula_unit": 0.0, "formation_energy_with_spin_orbit_eV_per_atom": -0.383, "band_gap_with_spin_orbit_eV": 0.0, "states_at_fermi_level_with_spin_orbit_per_eV_per_atom": 0.55, "dimensions_of_bonding": 3, "is_polar": false, "nearest_neighbours_Å": {"Zn–Zn": 2.46, "Ir–Zn": 2.53, "Mg–Ir": 2.87}, "neighbours": {"Mg": "6 Ir (2 at 2.87 and 4 at 2.98 Å), 4 Mg (2 at 2.91 and 2 at 3.35 Å) and 6 Zn (2 at 2.97 and 4 at 3.11 Å)", "Ir": "4 Zn at 2.53 Å, 2 Ir at 2.74 Å and 6 Mg (2 at 2.87 and 4 at 2.98 Å) [icosahedron]", "Zn": "2 Zn at 2.46 Å, 4 Ir at 2.53 Å and 6 Mg (2 at 2.97 and 4 at 3.11 Å) [icosahedron]"}, "lowest_mixture_of_other_formulas": [{"formula": "Mg2IrZn3", "space_group": "R-3m", "share_of_atoms": 0.567, "formation_energy_eV_per_atom": -0.386, "structure_is_from": "Alexandria"}, {"formula": "Mg2Ir3", "space_group": "C2/m", "share_of_atoms": 0.361, "formation_energy_eV_per_atom": -0.377, "structure_is_from": "the Materials Project"}, {"formula": "Ir4Zn9", "space_group": "I4/mmm", "share_of_atoms": 0.072, "formation_energy_eV_per_atom": -0.305, "structure_is_from": "our own calculations"}], "energy_above_that_mixture_meV_per_atom": -7}, "structure": {"cell": {"a": 4.922, "b": 5.488, "c": 6.956}, "sites": [["Mg", "4e", 0, 0.25, 0.6381], ["Ir", "4a", 0, 0, 0], ["Zn", "4c", 0.25, 0.25, 0.25]], "relaxed_in": "r²SCAN", "before_relaxation": {"source": "a calculated one from the Open Quantum Materials Database", "space_group": "Imma", "cell": {"a": 4.964, "b": 5.573, "c": 6.962}, "sites": [["Mg", "4e", 0, 0.25, 0.6383], ["Ir", "4a", 0, 0, 0], ["Zn", "4c", 0.25, 0.25, 0.25]]}}, "notes_on_the_results": {"notes": ["The relaxed crystal is itself among the listed phases, one built by analogy with a form of MgCoZn.", "The magnetic order is undecided, since the lowest states are too close to rank with confidence. DFT often gives a metal weak moments that the real one lacks, so this one's may not be real.", "Spin–orbit coupling takes its largest spin moment from 0.19 to 0.06 μB."]}, "run_times": {"relaxation_and_ground_state": ["The learned potential PET-MAD, first guess at the structure, which DFT may not use (6 atoms): 17 s on 4 vCPUs (AMD EPYC).", "r²SCAN single point, 9 runs: from 6 s (6 atoms, 96 k-points, spin-polarised) to 29 s (6 atoms, 10×10×10 k-mesh, spin-polarised) on 4 vCPUs (AMD EPYC), summing to 2.3 min.", "r²SCAN single point, 4 runs (12 atoms, spin-polarised): from 7 s (192 k-points, light settings) to 17 s (500 k-points) on 16 vCPUs (AMD EPYC), summing to 43 s.", "r²SCAN relaxation (6 atoms, 400 k-points, spin-polarised, 10 steps): 20 s on 16 vCPUs (AMD EPYC).", "r²SCAN relaxation (6 atoms, 432 k-points, 5 steps): 13 s on 4 vCPUs (AMD EPYC).", "r²SCAN single point with band energies (12 atoms, 500 k-points, bands at 356 k-points, spin-polarised): 35 s on 16 vCPUs (AMD EPYC).", "r²SCAN single point with density of states (12 atoms, 108 k-points, 864-point k-mesh for the density of states, spin-polarised): 16 s on 16 vCPUs (AMD EPYC).", "r²SCAN+SOC single point with density of states (12 atoms, 108 k-points, 864-point k-mesh for the density of states): 82 s on 16 vCPUs (AMD EPYC).", "Together these used 63 vCPU-minutes."]}}